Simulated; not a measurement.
{"formula": "TiNi6Zn3", "space_group": "P2_1/m", "property": "Bader charges", "method": {"name": "r²SCAN, with Bader's analysis of the density", "program": "our DFT code", "known_error": "In our tests on over 100 crystals, our DFT code's and VASP's mean charges of an element differed by 0.01 e in the median, and by about 0.3 e at most, in perchlorates, where our DFT code's match a calculation with all the electrons."}, "notes": ["Sites are numbered by element in the order of the structure's list, and are given only where an element's atoms differ by 0.05 e or more.", "A Bader charge is not an oxidation state: in a salt it's usually smaller, and in an alloy it also counts how the atoms share the space.", "Our own script averages the atoms' charges, and gives any maximum of the density on a bond between two like atoms of a non-metal or metalloid to those atoms.", "Electrons between the atoms, as in an electride, count as an atom's unless the density has a maximum there."], "structure": {"cell": {"a": 7.7, "b": 3.694, "c": 8.175, "beta": 94.25}, "sites": [["Ti", "2e", 0.0604, 0.25, 0.3791], ["Ni", "2e", 0.1478, 0.25, 0.7035], ["Ni", "2e", 0.3592, 0.25, 0.3014], ["Ni", "2e", 0.5481, 0.25, 0.8983], ["Ni", "2e", 0.7505, 0.25, 0.4967], ["Ni", "2e", 0.8469, 0.25, 0.794], ["Ni", "2e", 0.9489, 0.25, 0.0916], ["Zn", "2e", 0.2486, 0.25, 0.0118], ["Zn", "2e", 0.448, 0.25, 0.6016], ["Zn", "2e", 0.6545, 0.25, 0.194]], "relaxed_in": "r²SCAN", "starting_structure": "a calculated one from the Alexandria database"}, "values": {"mean_charges_e": {"Ti": 1.4, "Ni": -0.35, "Zn": 0.23}, "charges_of_unlike_sites_e": {"Ni1": -0.5, "Ni2": -0.3, "Ni3": -0.2, "Ni4": -0.52, "Ni5": -0.3, "Ni6": -0.27, "Zn1": 0.26, "Zn2": 0.21, "Zn3": 0.22}, "mean_basin_volumes_Å3": {"Ti": 9.2, "Ni": 12.2, "Zn": 11.1}}, "ground_state": {"method": "r²SCAN", "program": "our DFT code", "energy_above_hull_meV_per_atom": 60, "magnetic_order": "none"}, "run_times": {"this_property": ["Our DFT code, r²SCAN single point with Bader charges (20 atoms, 378 k-points): 88 s on 16 vCPUs (Intel Xeon)."]}}